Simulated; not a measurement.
{"formula": "Ca2V2O7", "space_group": "P-1", "property": "dielectric response", "method": {"name": "r²SCAN perturbation theory, at 0 K", "program": "dft", "known_error": "In our tests against measurements, in r²SCAN, electronic permittivities under 5, in transition metals' compounds, were typically 10% off (4 crystals), and static ones under 20 were 4% off (85, mostly measured at room temperature)."}, "notes": ["The indices and the reflectance, at normal incidence, hold well below the gap and above the vibrations, and the polarisability is by Clausius and Mossotti's relation. A single permittivity is a mean over directions, and the single index and the reflectance follow from the mean electronic permittivity. The principal indices are listed lowest first, and the birefringence is their spread.", "Tensors have x along a and y in the plane of a and b, and a Born tensor is that of the atom at its site's listed position, with a row for each direction of the field. An element's sites are numbered in the structure's order.", "The listed frequencies are harmonic, at Γ and transverse, with each degenerate set given once. Stability away from Γ wasn't calculated.", "The remaining notes are on the crystal's structure and ground state.", "In our tests on thirteen oxides of pentavalent V, the gap in r²SCAN was from 13% narrower than the measured one to 30% wider, and more often wider."], "structure": {"cell": {"a": 6.661, "b": 6.942, "c": 7.023, "alpha": 85.83, "beta": 63.81, "gamma": 82.68}, "sites": [["Ca", "2i", 0.236, 0.448, 0.2374], ["Ca", "2i", 0.244, 0.841, 0.8293], ["V", "2i", 0.2246, 0.9492, 0.3447], ["V", "2i", 0.3021, 0.3335, 0.7337], ["O", "2i", 0.0384, 0.9045, 0.63], ["O", "2i", 0.1402, 0.1809, 0.9214], ["O", "2i", 0.1555, 0.4465, 0.6036], ["O", "2i", 0.2547, 0.7861, 0.1711], ["O", "2i", 0.3643, 0.5061, 0.8603], ["O", "2i", 0.3886, 0.1294, 0.2379], ["O", "2i", 0.4524, 0.8, 0.4364]], "relaxed_in": "r²SCAN", "starting_structure": "a calculated one from the Materials Project"}, "values": {"static_permittivity": 13.6, "electronic_permittivity": 3.78, "ionic_permittivity": 9.84, "refractive_index": 1.94, "principal_refractive_indices": [1.857, 1.919, 2.049], "birefringence": 0.192, "reflectance_below_the_gap": 0.103, "electronic_polarisability_Å3_per_formula_unit": 16.6, "static_permittivity_tensor": [[18.0, -2.8, -3.0], [-2.8, 12.2, 1.6], [-3.0, 1.6, 10.6]], "electronic_permittivity_tensor": [[3.98, -0.16, -0.25], [-0.16, 3.77, 0.14], [-0.25, 0.14, 3.58]], "born_charges_e": [{"site": "Ca1", "mean": 2.76, "tensor": [[2.6, 0.07, 0.19], [-0.13, 3.08, -0.05], [0.27, -0.03, 2.61]]}, {"site": "Ca2", "mean": 2.82, "tensor": [[2.86, 0.14, -0.04], [0.27, 2.69, 0.07], [-0.13, -0.13, 2.91]]}, {"site": "V1", "mean": 4.21, "tensor": [[5.28, -0.7, -0.87], [-0.89, 3.98, 0.3], [-1.36, 0.75, 3.37]]}, {"site": "V2", "mean": 3.68, "tensor": [[3.9, -0.33, -0.43], [-0.19, 3.82, 0.26], [0.04, -0.06, 3.31]]}, {"site": "O1", "mean": -2.05, "tensor": [[-2.65, 0.96, 0.84], [1.0, -1.21, -0.08], [0.82, -0.09, -2.28]]}, {"site": "O2", "mean": -1.79, "tensor": [[-1.43, -0.71, 0.91], [-0.57, -1.84, 0.83], [0.71, 0.91, -2.1]]}, {"site": "O3", "mean": -1.9, "tensor": [[-2.62, 0.93, -0.95], [0.97, -1.46, 0.52], [-0.91, 0.48, -1.63]]}, {"site": "O4", "mean": -1.74, "tensor": [[-1.14, -0.17, -0.42], [-0.4, -2.23, -0.94], [-0.54, -1.07, -1.83]]}, {"site": "O5", "mean": -1.99, "tensor": [[-1.7, -0.75, -0.47], [-0.94, -2.54, -0.81], [-0.47, -0.69, -1.75]]}, {"site": "O6", "mean": -1.89, "tensor": [[-2.24, -1.01, 0.47], [-0.6, -2.39, 0.64], [0.66, 0.68, -1.05]]}, {"site": "O7", "mean": -2.11, "tensor": [[-2.86, 1.58, 0.78], [1.48, -1.9, -0.73], [0.9, -0.75, -1.57]]}], "infrared_active_frequencies_cm-1": [63, 116, 142, 163, 173, 176, 195, 216, 218, 223, 248, 264, 292, 305, 315, 340, 353, 381, 386, 408, 415, 450, 571, 657, 770, 795, 826, 865, 886, 931], "permittivity_that_each_adds": [0.7, 0.36, 0.07, 0.11, 1.43, 0.98, 0.46, 2.0, 0.12, 0.36, 0.42, 0.2, 0.52, 0.18, 0.22, 0.01, 0.02, 0.05, 0.03, 0.01, 0.12, 0.02, 0.45, 0.26, 0.27, 0.08, 0.19, 0.04, 0.07, 0.08], "other_optical_frequencies_cm-1": [75, 85, 121, 139, 149, 162, 168, 177, 191, 201, 224, 234, 246, 255, 280, 286, 295, 330, 339, 364, 384, 400, 409, 424, 454, 539, 714, 777, 797, 863, 869, 886, 945], "highest_polar_longitudinal_frequency_cm-1": 992}, "ground_state": {"method": "r²SCAN", "program": "dft", "energy_above_hull_meV_per_atom": 0, "magnetic_order": "none"}, "notes_on_the_results": {"notes": ["Of the 9.84 that the ions add to the mean permittivity, 2.00 comes from the vibration at 216 cm⁻¹ (kinetic energy 53% Ca, 25% O and 22% V), 1.43 from that at 173 cm⁻¹ (65% O and 29% Ca) and 0.98 from that at 176 cm⁻¹ (46% O, 29% Ca and 25% V). The lowest vibration that adds 0.1 or more is at 63 cm⁻¹ (50% Ca, 35% O and 15% V), and adds 0.70. The polar vibrations' mean frequency, weighted by what each adds and taken over inverse squares, is 161 cm⁻¹.", "The lowest optical vibration's kinetic energy is 50% Ca, 35% O and 15% V, and the highest one's 81% O and 19% V.", "The structure's symmetry forbids piezoelectricity."]}, "run_times": {"this_property": ["r²SCAN DFPT Γ-point phonons, permittivity and Born charges with their ground state (22 atoms, 36 k-points, 144-point k-mesh for the field's response in a reduced basis): 16 min on 16 vCPUs (AMD EPYC)."]}}